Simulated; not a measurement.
{"formula": "PtCd", "space_group": "P4/mmm", "property": "relaxed structure and formation energy", "method": {"name": "r²SCAN", "program": "our DFT code", "known_error": "On alloys and other crystals with few anions or none in our tests, it missed measured formation enthalpies by 0.05 eV per atom and volumes by 1.5% on average. Its competing phases and elements may have used one too. Put on one zero, their energies agreed within 0.13 meV per atom in nine of ten, but about one magnetic run in fifty ended in another state."}, "notes": ["A learned potential took the relaxation's first steps, and DFT finished it. No distortion of lower symmetry was looked for, except any that an order of spins or orbitals brings, so the crystal may be unstable against one.", "The values with spin–orbit coupling rest on a further run, with no atom moved. All the others leave it out. In our tests on six compounds, our DFT code and VASP differed by 0.01 eV per atom on average in the coupling's effect on the formation energy.", "The hull is built from a list of measured and predicted phases of these elements, in the same method. Most of those were relaxed by a learned potential and then loosely by DFT, which in a few left the potential's cell as it was.", "In our tests the cohesive energies of 22 transition metals missed by 0.4 eV per atom on average, and a compound carries its elements' errors in proportion.", "The states at the Fermi level are averaged over about 0.1 eV.", "The formation energy is relative to fcc Pt and hcp Cd."], "values": {"formation_energy_eV_per_atom": -0.403, "energy_above_hull_meV_per_atom": 0, "cohesive_energy_eV_per_atom": 3.78, "band_gap_eV": 0.0, "states_at_fermi_level_per_eV_per_atom": 0.26, "unenhanced_sommerfeld_coefficient_mJ_per_K2_per_mol_of_atoms": 0.6, "density_g_per_cm3": 15.0, "volume_Å3_per_atom": 17.01, "magnetic_order": "none", "formation_energy_with_spin_orbit_eV_per_atom": -0.364, "band_gap_with_spin_orbit_eV": 0.0, "states_at_fermi_level_with_spin_orbit_per_eV_per_atom": 0.26, "dimensions_of_bonding": 3, "is_polar": false, "nearest_neighbours_Å": {"Pt–Cd": 2.85}, "neighbours": {"Pt": "8 Cd at 2.85 Å and 4 Pt at 2.98 Å [cuboctahedron]", "Cd": "8 Pt at 2.85 Å and 4 Cd at 2.98 Å [cuboctahedron]"}, "lowest_mixture_of_other_formulas": [{"formula": "Pt2Cd3", "space_group": "Immm", "share_of_atoms": 0.556, "formation_energy_eV_per_atom": -0.372, "structure_is_from": "Alexandria"}, {"formula": "Pt5Cd3", "space_group": "Cmmm", "share_of_atoms": 0.444, "formation_energy_eV_per_atom": -0.316, "structure_is_from": "Alexandria"}], "energy_above_that_mixture_meV_per_atom": -56}, "structure": {"cell": {"a": 2.978, "c": 3.838}, "sites": [["Pt", "1a", 0, 0, 0], ["Cd", "1d", 0.5, 0.5, 0.5]], "relaxed_in": "r²SCAN", "before_relaxation": {"source": "a calculated one from the Materials Project", "space_group": "P4/mmm", "cell": {"a": 2.985, "c": 3.846}, "sites": [["Pt", "1a", 0, 0, 0], ["Cd", "1d", 0.5, 0.5, 0.5]]}}, "notes_on_the_results": {"notes": ["Learned potentials relaxed some other structures of this formula and put them higher, and DFT didn't calculate them. The nearest is in space group Fd-3m, and is estimated to lie about 105 meV per atom higher.", "The relaxed crystal is itself among the listed phases, one from the Materials Project, and the Materials Project or the COD lists a sample in its space group.", "No lower state came from starting with parallel spins."]}, "run_times": {"relaxation_and_ground_state": ["Our DFT code, r²SCAN single point, 4 runs (2 atoms): from 4 s (256 k-points, spin-polarised) to 6 s (1,536 k-points, spin-polarised, light settings) on 4 vCPUs (AMD EPYC), summing to 21 s.", "Our DFT code, r²SCAN relaxation, 2 runs (2 atoms): 9 s (2,592 k-points, 4 steps) and 14 s (5,808 k-points, 5 steps) on 4 vCPUs (AMD EPYC).", "Our DFT code, r²SCAN single point with band energies (2 atoms, 1,280 k-points, bands at 520 k-points): 6 s on 4 vCPUs (AMD EPYC).", "Our DFT code, r²SCAN single point with density of states (2 atoms, 4,000 k-points): 8 s on 4 vCPUs (AMD EPYC).", "Our DFT code, r²SCAN+SOC single point with density of states (2 atoms, 4,000 k-points): 8 s on 16 vCPUs (AMD EPYC).", "Together these used 6.0 vCPU-minutes."]}}